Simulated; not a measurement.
{"material": "amorphous Al₅₇Si₄₃ oxide", "family": "amorphous high-κ oxides", "design": {"base": "Al", "second": "Si", "second_percent": 43, "third": null, "third_percent": 0, "fourth": null, "fourth_percent": 0, "nitrogen": 0}, "nominal_atomic_percent": {"Al": 20.99, "O": 63.17, "Si": 15.84}, "method": "One cell of this glass, which learned potentials quenched from the melt and DFT then relaxed. One cell's values scatter about the glass's. Springs kept the hot anions from pairing. So fast a quench leaves more disorder than a real glass has, and the composition may really crystallise or unmix. VASP then calculated the cells in r²SCAN+rVV10 at one k-point, without spin. A cell counts as relaxed if no force is over 0.15 eV/Å. A learned potential proposes how the ions follow a strain or a field, and directions in which it slides are pinned. That can leave one cell's modulus a fifth too high. The moduli are Voigt's averages, an upper bound. Neighbours are counted within 1.32 times the cation's usual distance to its three nearest anions, and their means are over the cations. The mean bond length averages each kind of bond's median. The formation energy is from the elements' crystals and molecules, whose runs had their own cutoff and k-meshes, with no correction. The electrons' responses are plain r²SCAN's. The spectrum is of independent electrons on a finer mesh, with the empty bands raised by HSE06's shift. Tauc's line is fitted where α is 30,000 to 200,000 per cm, and no gap is given where it ends well below the cells' lowest transitions. The index is at 633 nm, from ε∞ in a finite field, with that spectrum's dispersion.", "check_against_measurements": {"summary": "Against measurements on dense films and bulk glasses of oxides and oxynitrides, this method's mean error, and its root-mean-square error in a change, were: density 1% low and 5% (45 cases); Young's modulus 18% low and 21% (29 cases); index 1% high and 3% (34 cases); dielectric constant κ 3% low and 37% (76 cases); Tauc gap 13% low and 23% (31 cases, and 1 with no value). Over amorphous materials of all sorts, they were 1% high and 2% for 50 bond lengths, and 1% high and 13% for 53 coordination numbers. No formation energy or thermal conductivity was compared.", "properties": {"density": {"bar": "met", "least_change_taken_as_resolved": "12%"}, "Young's modulus": {"bar": "missed, with an error in a change of 21% (23% among films), against a bar of 11% and 64% for predicting no change", "least_change_taken_as_resolved": "26%"}, "refractive index": {"bar": "missed, with an error in a change of 4.1% among films, against a bar of 3.5% and 19% for predicting no change", "least_change_taken_as_resolved": "7%"}, "dielectric constant κ": {"bar": "missed, with an error in a change of 37% (45% among films), against a bar of 15% and 90% for predicting no change", "least_change_taken_as_resolved": "57%"}, "Tauc gap": {"bar": "missed, with an error in a change of 23%, against a bar of 9% and 39% for predicting no change", "least_change_taken_as_resolved": "26%"}, "mean bond length": {"bar": "missed, with an error in a change of 2.7% among films, against a bar of 2% and 22% for predicting no change", "least_change_taken_as_resolved": "4%"}, "mean coordination number": {"bar": "missed, with an error in a change of 13% (15% among films), against a bar of 10% and 69% for predicting no change", "least_change_taken_as_resolved": "17%"}}}, "atoms_in_the_cell": {"Al": 22, "O": 65, "Si": 16}, "density_g_per_cm3": 2.78, "youngs_modulus_gpa": 114.202, "mean_coordination": 4.184, "mean_bond_length_angstrom": 1.716, "formation_energy_ev_per_atom": -3.087, "static_dielectric_constant": 6.736, "refractive_index": 1.592, "tauc_gap_ev": 6.378, "bulk_modulus_gpa": 84.232, "shear_modulus_gpa": 44.819, "electronic_dielectric_constant": 2.503, "hse06_gap_between_levels_at_gamma_ev": 5.798, "failures": [], "structure_from_the_learned_potential": {"cubic_cell_side_angstrom": 10.764, "positions_angstrom": {"Al": [[9.913, 4.792, 1.116], [7.841, 7.022, 8.128], [5.327, 1.206, 0.177], [1.66, 3.557, 1.303], [9.472, 8.76, 9.109], [0.098, 5.88, 8.936], [8.347, 10.5, 1.851], [8.073, 1.204, 9.537], [4.723, 5.848, 1.743], [3.841, 6.418, 5.166], [5.278, 4.993, 7.263], [1.27, 1.767, 8.312], [1.863, 8.102, 5.854], [10.219, 9.324, 4.177], [1.651, 0.303, 5.637], [5.145, 6.721, 9.633], [9.965, 4.313, 6.0], [9.254, 2.17, 1.547], [1.195, 5.143, 4.416], [6.167, 9.573, 9.015], [4.914, 3.991, 3.803], [8.163, 0.674, 4.467]], "O": [[10.041, 9.814, 2.414], [3.174, 6.672, 1.385], [7.693, 8.69, 8.819], [3.47, 4.989, 6.236], [10.644, 3.144, 1.334], [0.469, 0.8, 6.915], [7.048, 1.359, 5.552], [3.774, 7.096, 8.672], [8.857, 1.265, 2.972], [10.173, 9.253, 10.585], [9.485, 7.799, 4.109], [9.401, 10.528, 5.37], [5.539, 8.382, 10.311], [5.259, 9.255, 2.292], [4.38, 5.661, 3.639], [6.292, 1.61, 1.649], [7.635, 5.876, 4.225], [10.63, 2.58, 8.881], [8.785, 0.883, 0.436], [6.611, 3.27, 3.867], [8.112, 3.548, 1.568], [6.363, 6.103, 8.484], [4.818, 5.375, 10.702], [5.38, 4.11, 2.038], [1.361, 6.892, 9.998], [9.888, 4.808, 10.095], [10.149, 9.293, 7.609], [3.026, 10.507, 6.499], [5.301, 9.517, 7.503], [1.451, 5.143, 8.162], [0.836, 7.888, 1.631], [5.516, 6.253, 5.94], [10.174, 5.36, 4.494], [7.37, 10.205, 3.477], [6.484, 0.403, 9.747], [8.735, 0.618, 8.014], [2.624, 3.94, 10.659], [1.765, 3.969, 3.273], [2.522, 2.13, 1.92], [8.767, 3.215, 5.468], [8.086, 2.944, 9.356], [1.942, 0.903, 9.584], [9.212, 6.008, 2.1], [1.521, 10.337, 1.04], [1.985, 6.652, 4.799], [6.315, 8.072, 4.43], [3.874, 2.722, 4.223], [1.021, 9.428, 5.011], [2.399, 2.688, 7.402], [7.522, 9.214, 1.017], [2.522, 9.148, 9.713], [7.944, 7.148, 6.429], [5.033, 10.22, 4.845], [4.055, 0.066, 0.223], [6.096, 6.914, 1.58], [4.177, 4.37, 8.467], [9.508, 7.01, 8.823], [9.554, 4.675, 7.675], [1.589, 1.403, 4.347], [0.893, 5.331, 1.272], [5.012, 2.743, 10.312], [0.992, 4.185, 5.902], [3.67, 8.174, 5.732], [6.237, 3.806, 6.394], [1.543, 7.827, 7.53]], "Si": [[5.929, 9.462, 3.746], [9.095, 6.323, 3.644], [9.806, 10.719, 7.038], [6.662, 3.098, 2.137], [6.128, 8.441, 1.137], [7.179, 2.946, 5.463], [4.349, 9.649, 6.223], [2.367, 7.785, 8.907], [2.472, 2.424, 3.491], [6.887, 6.855, 5.288], [4.1, 4.004, 10.038], [1.67, 6.703, 0.912], [9.461, 3.638, 8.97], [0.28, 9.332, 1.154], [2.549, 10.566, 10.539], [2.26, 4.249, 7.112]]}}, "structure_relaxed_by_dft": {"cubic_cell_side_angstrom": 10.755, "positions_angstrom": {"Al": [[9.891, 4.777, 1.121], [7.84, 7.005, 8.124], [5.328, 1.196, 0.178], [1.665, 3.561, 1.31], [9.467, 8.745, 9.103], [0.103, 5.873, 8.942], [8.339, 10.493, 1.848], [8.067, 1.203, 9.529], [4.723, 5.842, 1.745], [3.834, 6.424, 5.159], [5.256, 4.998, 7.245], [1.254, 1.762, 8.299], [1.854, 8.1, 5.851], [10.208, 9.317, 4.175], [1.647, 0.305, 5.634], [5.144, 6.709, 9.621], [9.959, 4.311, 5.991], [9.265, 2.159, 1.546], [1.19, 5.146, 4.403], [6.169, 9.562, 9.008], [4.935, 4.003, 3.814], [8.155, 0.677, 4.462]], "O": [[10.028, 9.808, 2.416], [3.177, 6.669, 1.383], [7.69, 8.676, 8.812], [3.469, 4.998, 6.24], [10.649, 3.136, 1.334], [0.463, 0.797, 6.908], [7.038, 1.354, 5.552], [3.768, 7.081, 8.671], [8.86, 1.27, 2.974], [10.17, 9.239, 10.575], [9.465, 7.797, 4.109], [9.388, 10.515, 5.363], [5.535, 8.37, 10.299], [5.243, 9.246, 2.283], [4.383, 5.668, 3.635], [6.298, 1.604, 1.642], [7.619, 5.865, 4.219], [10.607, 2.571, 8.872], [8.786, 0.882, 0.43], [6.623, 3.263, 3.855], [8.126, 3.546, 1.557], [6.358, 6.092, 8.471], [4.822, 5.368, 10.697], [5.385, 4.111, 2.043], [1.358, 6.883, 10.0], [9.885, 4.797, 10.091], [10.137, 9.281, 7.601], [3.016, 10.5, 6.505], [5.309, 9.504, 7.493], [1.453, 5.136, 8.17], [0.84, 7.886, 1.642], [5.506, 6.264, 5.937], [10.16, 5.351, 4.484], [7.356, 10.212, 3.463], [6.483, 0.395, 9.743], [8.713, 0.621, 7.999], [2.62, 3.945, 10.653], [1.775, 3.969, 3.273], [2.542, 2.136, 1.917], [8.763, 3.206, 5.473], [8.063, 2.945, 9.347], [1.929, 0.895, 9.569], [9.195, 6.009, 2.089], [1.522, 10.333, 1.045], [1.98, 6.651, 4.796], [6.328, 8.077, 4.42], [3.892, 2.731, 4.227], [1.018, 9.425, 5.007], [2.386, 2.685, 7.391], [7.519, 9.204, 1.018], [2.516, 9.138, 9.703], [7.945, 7.132, 6.426], [5.02, 10.216, 4.836], [4.054, 0.058, 0.218], [6.102, 6.905, 1.582], [4.174, 4.357, 8.457], [9.505, 6.998, 8.819], [9.539, 4.671, 7.664], [1.596, 1.411, 4.348], [0.884, 5.328, 1.286], [5.005, 2.735, 10.31], [0.992, 4.201, 5.898], [3.663, 8.171, 5.73], [6.209, 3.815, 6.359], [1.531, 7.809, 7.525]], "Si": [[5.919, 9.462, 3.736], [9.081, 6.318, 3.637], [9.789, 10.707, 7.028], [6.668, 3.098, 2.126], [6.123, 8.431, 1.133], [7.171, 2.942, 5.457], [4.344, 9.645, 6.221], [2.359, 7.771, 8.902], [2.492, 2.425, 3.492], [6.881, 6.855, 5.284], [4.099, 4.001, 10.032], [1.667, 6.697, 0.921], [9.443, 3.637, 8.961], [0.278, 9.327, 1.159], [2.544, 10.555, 10.529], [2.256, 4.25, 7.108]]}}, "run_times": ["melt and quench on the learned potential PET-MAD-S 1.6, 3 runs (103 atoms): 3,483 to 9,399 s each on 4 vCPUs (AMD EPYC, Intel Xeon).", "r²SCAN+rVV10 relaxation in VASP, 6 runs (98 to 103 atoms): 184 to 324 s each on 16 vCPUs (AMD EPYC, Intel Xeon).", "r²SCAN response to a field in VASP, 4 runs (98 to 103 atoms): 672 to 930 s each on 16 vCPUs (AMD EPYC, Intel Xeon).", "r²SCAN+rVV10 force constants in VASP, 4 runs (98 to 103 atoms): 331 to 499 s each on 16 vCPUs (AMD EPYC, Intel Xeon).", "r²SCAN+rVV10 elastic constants in VASP, 6 runs (98 to 103 atoms): 525 to 809 s each on 16 vCPUs (AMD EPYC, Intel Xeon).", "HSE06 levels in VASP, 4 runs (98 to 103 atoms): 75 to 126 s each on 16 vCPUs (AMD EPYC, Intel Xeon).", "r²SCAN optical spectrum in VASP, 4 runs (98 to 103 atoms): 328 to 542 s each on 16 vCPUs (AMD EPYC, Intel Xeon).", "melt and quench on the learned potential PET-MAD-S 1.6 (with VASP's single points, to correct its pressure), 3 runs (98 to 103 atoms): 2,714 to 5,509 s each on 4 vCPUs (AMD EPYC, Intel Xeon)."]}